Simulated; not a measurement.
{"formula": "YbIrGe3", "space_group": "I4mm", "property": "plasma frequency and Fermi velocity", "method": {"name": "r²SCAN", "program": "The DFT code and BoltzTraP2 26.3.1", "known_error": "In our tests on 28 metals, its plasma frequencies missed the measured ones by 13% in the median and were mostly too high, most of all in the magnets Fe and FeSn, at 1.7 and 2.6 times the measured."}, "notes": ["BoltzTraP2 interpolated the bands from 180 irreducible k-points. The sums over the Fermi surface are at 300 K, without spin–orbit coupling. The plasma frequency is Drude's, unscreened. All electrons are taken to have one mean free path λ, which isn't calculated. Correlations that make electrons heavier are left out.", "The remaining notes are on the crystal's structure and ground state.", "r²SCAN binds trivalent Yb too weakly, by about 0.6 eV for each Yb atom beyond its usual error, and divalent YbCl₂ by 0.4, in our tests against measurement. It also puts Yb's filled 4f levels too high, which narrows the gap of a compound of divalent Yb or closes it."], "caution": "The crystal's structure or ground state is in some doubt; see the notes after the results.", "structure": {"cell": {"a": 4.373, "c": 9.983}, "sites": [["Yb", "2a", 0, 0, 0], ["Ir", "2a", 0, 0, 0.3475], ["Ge", "2a", 0, 0, 0.5835], ["Ge", "4b", 0, 0.5, 0.2404]], "relaxed_in": "r²SCAN", "starting_structure": "a calculated one from the Open Quantum Materials Database"}, "values": {"plasma_frequency_eV": 3.55, "rms_fermi_velocity_1e5_m_per_s": 4.7, "resistivity_times_mean_free_path_1e-16_ohm_m2": 18.9, "lowest_plasma_frequency_eV": 3.28, "highest_plasma_frequency_eV": 4.03, "resistivity_times_mean_free_path_along_best_axis_1e-16_ohm_m2": 14.0, "resistivity_times_mean_free_path_along_worst_axis_1e-16_ohm_m2": 23.1}, "ground_state": {"method": "r²SCAN", "program": "dft", "energy_above_hull_meV_per_atom": 24, "magnetic_order": "none"}, "notes_on_the_results": {"notes": ["The plasma frequency is 3.28 eV in the ab plane and 4.03 along c, with a root mean square of 3.55. On their own k-mesh, these sums have 0.42 states per eV and atom at the Fermi level.", "The resistivity times λ is 23.1 × 10⁻¹⁶ Ω m² in the ab plane and 14.0 along c, with a harmonic mean of 18.9.", "The remaining notes are on the crystal's structure and ground state.", "Spin–orbit coupling takes the ground state's density of states at the Fermi level from 0.44 to 0.78 per eV per atom. So large a change may come from a sharp peak, and is then unreliable."]}, "run_times": {"this_property": ["r²SCAN single point with band energies, 3 runs (5 atoms, 512 k-points): from 26 s (bands at 89 k-points) to 40 s (bands at 320 k-points) on 4 vCPUs (Intel Xeon), summing to 1.7 min.", "BoltzTraP2, band interpolation and Boltzmann transport, 2 runs (5 atoms, 10 bands): 11 s (180 irreducible k-points) and 12 s (89 irreducible k-points) on 4 vCPUs (AMD EPYC).", "Together these used 8.3 vCPU-minutes."]}}